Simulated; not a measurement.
{"formula": "BaB2Se4", "space_group": "Cc", "property": "lattice thermal conductivity", "of": {"temperature_K": 600}, "method": {"name": "the phonons' Boltzmann equation with three-phonon, four-phonon and isotope scattering, and wave-like tunnelling between branches, on forces from r²SCAN+rVV10", "program": "The DFT code, phono3py 4.13 and FourPhonon 1.3, with our own scripts for the force constants", "known_error": "In our test of r²SCAN near 300 K on 7 crystals with such strongly damped phonons, it was typically a factor of 1.4 from the measured value, and mostly too low."}, "notes": ["The crystal is taken as perfectly ordered, and any mixing of its elements on one kind of site, as in a solid solution, would usually lower the conductivity, and greatly if their masses differ widely.", "The conductivity is a mean over directions, for the perfect lattice as it is at 0 K, whether or not that survives to this temperature.", "The force constants were fitted to the forces in 142 randomly displaced supercells, with Born charges found by perturbation theory with r²SCAN.", "The strongest bonds set the cubic forces' share, which says little of a loosely held atom.", "The carriers' medians are weighted by the heat that each mode carries, and that of the free path needn't be the product of the other two. These medians follow whichever modes still carry the heat, so more scattering can raise them.", "The carriers' speed along a direction is only its part that way, and the figures that name no direction are of the mean.", "Branches are counted from the lowest at each wavevector.", "The phonons' mesh has 594 wavevectors, and a listed mode's share of the heat is that of all its equivalent wavevectors together. The modes nearest Γ also stand for the longer waves that the mesh misses, so their shares, and those of the lowest frequencies, depend on the mesh. The four-phonon rates are sampled at random, so the lifetime and share of a mode that is scattered mostly that way can be far off.", "Tunnelling between branches is in the conductivity, and is left out of the shares of the heat and of the medians.", "An element's sites are numbered in the order in which the structure lists them.", "Wavevectors q are in the reciprocal axes of the conventional cell.", "The remaining notes are on the crystal's structure and ground state.", "The gap in r²SCAN+rVV10 is typically 20 to 30% too narrow, by our tests."], "caution": "Some of these results are doubtful; see the notes after them.", "structure": {"cell": {"a": 6.927, "b": 16.517, "c": 6.38, "beta": 112.34}, "sites": [["Ba", "4a", 0, 0.1556, 0], ["B", "4a", 0.0821, 0.4798, 0.9101], ["B", "4a", 0.3109, 0.1352, 0.588], ["Se", "4a", 0.105, 0.2191, 0.5301], ["Se", "4a", 0.2712, 0.4854, 0.7311], ["Se", "4a", 0.3088, 0.0475, 0.7906], ["Se", "4a", 0.4904, 0.1399, 0.4133]], "relaxed_in": "r²SCAN+rVV10", "starting_structure": "a guess, made by putting other elements into another crystal's structure, and relaxing or resizing it with learned potentials"}, "values": {"conductivity_W_per_m_K": 0.52, "conductivity_by_axis_W_per_m_K": {"a": 0.45, "b": 0.38, "c": 0.82}, "principal_conductivities_W_per_m_K": [0.35, 0.38, 0.83], "isotopically_pure_conductivity_W_per_m_K": 0.54, "conductivity_in_100_nm_grains_W_per_m_K": 0.48, "conductivity_by_axis_within_one_100_nm_grain_W_per_m_K": {"a": 0.41, "b": 0.36, "c": 0.77}, "frequency_below_which_heat_is_carried_in_100_nm_grains_cm-1": {"50%": 39, "90%": 215}, "percent_of_heat_by_the_lowest_three_branches_in_100_nm_grains": 54, "lattice_thermal_diffusivity_mm2_per_s": 0.32, "isochoric_heat_capacity_MJ_per_m3_K": 1.62, "heat_carriers": {"median_free_path_nm": 3.0, "median_speed_km_per_s": 1.7, "median_lifetime_ps": 2.0, "percent_of_heat_capacity_that_carries_half_the_heat": 1.3}, "heat_carriers_along_the_best_direction": {"median_speed_km_per_s": 1.4, "median_lifetime_ps": 1.6, "percent_of_heat_capacity_that_carries_half_the_heat": 1.9}, "heat_carriers_along_the_worst_direction": {"median_speed_km_per_s": 1.1, "median_lifetime_ps": 4.1, "percent_of_heat_capacity_that_carries_half_the_heat": 0.31}, "frequency_below_which_heat_is_carried_cm-1": {"50%": 33, "90%": 208}, "percent_of_heat_by_frequency_cm-1": {"0 to 25": 34, "25 to 50": 28, "50 to 75": 6, "75 to 100": 3, "100 to 125": 1, "125 to 150": 2, "150 to 175": 6, "175 to 200": 8, "200 to 225": 7, "225 to 250": 3, "over 250": 3}, "percent_of_heat_by_branch": {"1": 14, "2": 21, "3": 24, "4": 4, "5": 2, "6": 1, "7 to 42": 35}, "modes_that_carry_the_most_heat": [{"branch": 3, "at": "q = (1/9, 0, 0)", "equivalent_wavevectors": 2, "frequency_cm-1": 17, "speed_km_per_s": 2.9, "lifetime_ps": 24, "percent_of_heat": 3.8}, {"branch": 3, "at": "q = (0, 0, 1/11)", "equivalent_wavevectors": 2, "frequency_cm-1": 21, "speed_km_per_s": 4.2, "lifetime_ps": 12, "percent_of_heat": 3.7}, {"branch": 3, "at": "q = (1/9, 0, −1/11)", "equivalent_wavevectors": 2, "frequency_cm-1": 25, "speed_km_per_s": 4.2, "lifetime_ps": 9.3, "percent_of_heat": 3.3}, {"branch": 3, "at": "q = (0, 1/3, 1/11)", "equivalent_wavevectors": 4, "frequency_cm-1": 30, "speed_km_per_s": 3.5, "lifetime_ps": 3.9, "percent_of_heat": 1.9}, {"branch": 2, "at": "q = (0, 0, 1/11)", "equivalent_wavevectors": 2, "frequency_cm-1": 12, "speed_km_per_s": 2.2, "lifetime_ps": 22, "percent_of_heat": 1.9}, {"branch": 3, "at": "q = (1/9, 1/3, −1/11)", "equivalent_wavevectors": 4, "frequency_cm-1": 33, "speed_km_per_s": 3.5, "lifetime_ps": 3.7, "percent_of_heat": 1.8}, {"branch": 2, "at": "q = (1/9, 0, −1/11)", "equivalent_wavevectors": 2, "frequency_cm-1": 12, "speed_km_per_s": 2.0, "lifetime_ps": 22, "percent_of_heat": 1.8}, {"branch": 1, "at": "q = (0, 0, 1/11)", "equivalent_wavevectors": 2, "frequency_cm-1": 9, "speed_km_per_s": 1.8, "lifetime_ps": 31, "percent_of_heat": 1.8}], "heat_capacity_weighted_anharmonic_linewidth_percent_of_frequency": 6.4, "that_linewidth_without_four_phonon_scattering_percent": 3.9, "cubic_forces_at_classical_thermal_displacements_percent_of_harmonic": 22, "four_phonon_percent_of_heat_carrying_phonons_scattering": 23, "tunnelling_percent_of_conductivity": 33}, "ground_state": {"method": "r²SCAN+rVV10", "program": "dft", "energy_above_hull_meV_per_atom": 0, "magnetic_order": "none"}, "notes_on_the_results": {"notes": ["The direction of the lowest principal value lies 6° from the normal to b and c.", "The conductivity would be 24% higher without four-phonon scattering, and unchanged in the relaxation-time approximation.", "Our own correction for the longest sound waves, which phono3py's mesh samples poorly, gives 9% of the conductivity.", "The grains' walls are taken to scatter every phonon. The conductivity in grains includes 0.17 W/(m K) of tunnelling, which was calculated again with the walls' scattering added to the modes' widths. The values by axis within one grain include tunnelling.", "Tunnelling isn't calculated again for the mean values without four-phonon scattering and with one isotope of each element, but is held at 0.17 W/(m K).", "By the fitted force constants, the lowest optical mode at Γ is 46 cm⁻¹, with 64% of its kinetic energy on Se (39% on Se3 and 12% on Se2) and 35% on Ba; and the lowest mode of the waves that double the cell, at q = (1/2, 1/2, 0), is 18 cm⁻¹, with 59% of its kinetic energy on Se (26% on Se4 and 14% on Se1) and 39% on Ba. Under 40 cm⁻¹ the fit can be off by tens of cm⁻¹, and can hide a weak instability. A mode can be low because its atoms are heavy, so these shares needn't show which atom is held most loosely.", "At 600 K its phonons are strongly damped. Heat then also shifts their frequencies, which is left out, and can change the value by a third or more.", "A separate calculation of its harmonic spectrum, by frozen waves, found no imaginary mode at its own wavevectors."]}, "run_times": {"this_property": ["Drawing of randomly displaced supercells: 2 s on 4 vCPUs (Intel Xeon).", "r²SCAN+rVV10 single point, 146 runs: from 6 s (42 atoms, 6 k-points) to 36 s (70 atoms, 12 k-points) on 16 vCPUs, summing to 38 min.", "r²SCAN DFPT permittivity and Born charges with their ground state (14 atoms, 48 k-points, further k-points of its own for the field's response): 35 s on 16 vCPUs (AMD EPYC).", "phono3py and FourPhonon, phonon Boltzmann transport with three-phonon scattering and randomly sampled four-phonon processes, after a fit of force constants to given forces (14 atoms, 594 three-phonon q-points): 12 min on 16 vCPUs (Intel Xeon).", "Together these used 14 vCPU-hours."]}}